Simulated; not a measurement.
{"formula": "Ca3Ga3TaSi2O14", "space_group": "P321", "property": "lattice thermal conductivity", "of": {"temperature_K": 300}, "method": {"name": "the phonons' Boltzmann equation with three-phonon, four-phonon and isotope scattering, and wave-like tunnelling between branches, on forces from r²SCAN", "program": "The DFT code, phono3py 4.13 and FourPhonon 1.3, with our own scripts for the force constants", "known_error": "In our tests near 300 K, some in PBEsol, crystals that were too anharmonic for this method or had imaginary modes came out at 0.3 to 4 times the measured value."}, "notes": ["An element's sites are numbered in the order in which the structure lists them.", "Wavevectors q are in the reciprocal axes of the conventional cell.", "The values leave out spin–orbit coupling.", "The remaining notes are on the crystal's structure and ground state.", "In a wide-gap oxide of Ti, V, Nb, Ta, Mo or W, the gap in r²SCAN is typically 0 to 15% below the measured edge of absorption, by our tests."], "caution": "Some of these results are doubtful; see the notes after them.", "values": {"conductivity_W_per_m_K": null}, "structure": {"cell": {"a": 8.105, "c": 4.978}, "sites": [["Ca", "3e", 0.4235, 0, 0], ["Ga", "3f", 0.7448, 0, 0.5], ["Ta", "1a", 0, 0, 0], ["Si", "2d", "1/3", "2/3", 0.5511], ["O", "2d", "1/3", "2/3", 0.2304], ["O", "6g", 0.0846, 0.2252, 0.2361], ["O", "6g", 0.1554, 0.679, 0.6903]], "relaxed_in": "r²SCAN", "starting_structure": "a measured one from the Crystallography Open Database"}, "ground_state": {"method": "r²SCAN", "program": "dft", "energy_above_hull_meV_per_atom": 4, "magnetic_order": "none"}, "notes_on_the_results": {"notes": ["The conductivity isn't settled, since at 300 K the calculated widths of its phonons are on average 14.1% of their frequencies, and we trust this perturbation theory only up to 8%. Without four-phonon scattering, whose calculated rates are unsure once they are so high, the mean width would be 8.2%. The fitted force constants give no imaginary phonon.", "The solution itself came to 1.00 W/(m K), as a mean over directions. That and the figures below may be far off, and count as no values. In our tests, crystals that were too anharmonic mostly came out at 0.4 to 0.9 times their measured conductivities, but CuI at 4 times. The force constants were fitted to the forces in 62 randomly displaced supercells, with Born charges found by perturbation theory with r²SCAN.", "By direction, the solution came to 0.94 W/(m K) in the plane of a and b, and 1.11 along c.", "The heat capacity is 2.42 MJ/(m³ K). In displacements as large as classical thermal motion's, the cubic forces are 15% of the harmonic ones. The strongest bonds set that figure, which says little of a loosely held atom. Over all the modes, most of which carry little heat, the phonons' widths are on average 14.1% of their frequencies, and would be 8.2% without four-phonon scattering. Four-phonon collisions make 23% of the scattering of those that carry the heat.", "Half of the heat is carried by phonons below 221 cm⁻¹, and nine tenths below 600, in a spectrum that reaches 1037 and whose widest gap runs from 723 to 796. Half is carried by free paths of over 0.52 nm, in modes that hold 9.8% of the heat capacity. Half is carried by phonons that are faster than 1.4 km/s, and half by those that live longer than 0.42 ps. These medians follow whichever modes still carry the heat, so more scattering can raise them.", "By frequency, in steps of 100 cm⁻¹ from zero, the shares of the heat are 29, 16, 21, 11, 5, 7 and 7%, with 4% above 700. By branch, counted from the lowest at each wavevector, the first 6 carry 2, 13, 7, 4, 2 and 1%, and the other 63 together 70%.", "These are the 8 modes with the largest shares of the heat on this mesh of 225 wavevectors, each with its number of equivalent wavevectors, its frequency, speed and lifetime, and their joint share: branch 2 at q = (0, 1/5, 1/9), ×6, 39 cm⁻¹, 3.0 km/s, 1.4 ps, 3.2%; branch 3 at q = (0, 0, 1/9), ×2, 50 cm⁻¹, 5.8 km/s, 1.0 ps, 2.9%; branch 2 at q = (1/5, 0, 1/9), ×6, 37 cm⁻¹, 2.7 km/s, 1.4 ps, 2.6%; branch 2 at q = (1/5, 0, 0), ×6, 28 cm⁻¹, 2.7 km/s, 1.1 ps, 2.5%; branch 4 at q = (1/5, 0, 0), ×6, 58 cm⁻¹, 4.6 km/s, 0.20 ps, 1.3%; branch 2 at q = (0, 0, 1/9), ×2, 21 cm⁻¹, 2.7 km/s, 1.5 ps, 1.0%; branch 2 at q = (1/5, 1/5, 1/9), ×12, 45 cm⁻¹, 2.5 km/s, 0.30 ps, 0.8%; branch 4 at q = (1/5, 1/5, 1/9), ×12, 76 cm⁻¹, 2.4 km/s, 0.25 ps, 0.5%. The modes nearest Γ also stand for the longer waves that the mesh misses, so their shares, and those of the lowest frequencies, depend on the mesh. The four-phonon rates are sampled at random, so the lifetime and share of a mode that is scattered mostly that way can be far off.", "It would be 13% higher without four-phonon scattering, the same with one isotope of each element, and the same by relaxation times, which treat every collision as resisting the flow. Tunnelling between modes gives 75% of it, or 0.75 W/(m K), which is left out of the shares of the heat above. In grains of 100 nm, whose walls scatter every phonon, it is 0.99 W/(m K), or 99% as much. Of the heat in those grains, tunnelling aside, half is carried below 224 cm⁻¹ and nine tenths below 601, and the lowest three branches carry 22%. With the bulk crystal's tunnelling, the conductivity within such a grain is 0.93 W/(m K) along a, 0.93 along b and 1.11 along c. Tunnelling isn't calculated again for the mean values without four-phonon scattering, with one isotope of each element and in grains, but is held at 0.75 W/(m K).", "By the fitted force constants, the lowest optical mode at Γ is 47 cm⁻¹, with 76% of its kinetic energy on O (73% on O3) and 18% on Ca; and the lowest mode of the waves that double the cell, at M, is 34 cm⁻¹, with 47% of its kinetic energy on Ca, 21% on O (10% on O2), 17% on Ga and 14% on Ta. Under 40 cm⁻¹ the fit can be off by tens of cm⁻¹, and can hide a weak instability.", "At 300 K its phonons are strongly damped. Heat then also shifts their frequencies, which is left out, and can change the value by a third or more. The widths and the four-phonon share may be too high, and the conductivity too low, since the crystal has stiff bonds, with phonons up to 1037 cm⁻¹, and where such bonds swing, as in a molecular ion, this method can overstate four-phonon scattering.", "A separate calculation of its harmonic spectrum, by frozen waves, found no imaginary mode at its own wavevectors."]}, "run_times": {"this_property": ["Drawing of randomly displaced supercells: 2 s on 4 vCPUs (AMD EPYC).", "r²SCAN single point, 55 runs: from 11 s (69 atoms, 4 k-points) to 78 s (115 atoms, 4 k-points) on 4 vCPUs, summing to 30 min.", "r²SCAN single point, 4 runs (115 atoms): from 3 s (2×2×2 k-mesh) to 3 s (6 k-points) on one H100 GPU, summing to 13 s.", "r²SCAN single point, 7 runs: from 8 s (92 atoms, 4 k-points) to 34 s (115 atoms, 4 k-points) on 16 vCPUs, summing to 1.9 min.", "r²SCAN DFPT permittivity and Born charges with their ground state (23 atoms, 36 k-points, further k-points of its own for the field's response): 72 s on 4 vCPUs (Intel Xeon Platinum 8375C).", "phono3py and FourPhonon, phonon Boltzmann transport with three-phonon scattering and randomly sampled four-phonon processes, after a fit of force constants to given forces (23 atoms, 225 three-phonon q-points): 2.9 min on 16 vCPUs (Intel Xeon).", "Together these used 3.4 vCPU-hours and 13 s of an H100."]}}